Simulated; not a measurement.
{"formula": "Ba2Mg4SnGe3", "space_group": "P-4m2", "property": "electric field gradients and quadrupole couplings", "method": {"name": "r²SCAN", "program": "dft", "known_error": "In our tests on 74 crystals, 83 quadrupole couplings of various elements lay typically 10% from the measured ones, and within 25% four times in five, though small ones can be far off."}, "notes": ["The gradients are for atoms at rest. Vzz is the tensor's principal value of largest size. A coupling is the size of eQVzz/h, for the isotope's tabulated quadrupole moment Q (Stone, IAEA, INDC(NDS)-0833, 2021). A site's number counts its element's sites in the structure's order.", "Spin–orbit coupling is left out, which can move the gradients at and beside Sn. In our tests it moved some heavy elements' by next to nothing, and Bi's in Bi₂Se₃ by over half."], "caution": "Some of these results are doubtful; see the notes after them.", "structure": {"cell": {"a": 4.717, "c": 11.554}, "sites": [["Ba", "2g", 0, 0.5, 0.2456], ["Mg", "1a", 0, 0, 0], ["Mg", "1b", 0.5, 0.5, 0], ["Mg", "2g", 0, 0.5, 0.6408], ["Sn", "1c", 0.5, 0.5, 0.5], ["Ge", "1d", 0, 0, 0.5], ["Ge", "2g", 0, 0.5, 0.8705]], "relaxed_in": "r²SCAN", "starting_structure": "a calculated one from the Alexandria database"}, "values": {"sites": {"Ba": {"Vzz_1e21_V_per_m2": 4.08, "asymmetry": 0.21, "isotope": "137Ba", "quadrupole_coupling_size_MHz": 23.3, "highest_NQR_line_MHz": 11.7}, "Mg1": {"Vzz_1e21_V_per_m2": 0.09, "asymmetry": 0.0, "Vzz_axis": "along c", "isotope": "25Mg", "quadrupole_coupling_size_MHz": 0.456, "highest_NQR_line_MHz": 0.137}, "Mg2": {"Vzz_1e21_V_per_m2": 0.08, "asymmetry": 0.0, "Vzz_axis": "along c", "isotope": "25Mg", "quadrupole_coupling_size_MHz": 0.404, "highest_NQR_line_MHz": 0.121}, "Mg3": {"Vzz_1e21_V_per_m2": -1.27, "asymmetry": 0.42, "Vzz_axis": "along c (towards a neighbouring Ge)", "isotope": "25Mg", "quadrupole_coupling_size_MHz": 6.1, "highest_NQR_line_MHz": 1.77}, "Sn": {"Vzz_1e21_V_per_m2": -27.3, "asymmetry": 0.0}, "Ge1": {"Vzz_1e21_V_per_m2": -17.1, "asymmetry": 0.0, "isotope": "73Ge", "quadrupole_coupling_size_MHz": 81.1, "highest_NQR_line_MHz": 13.5}, "Ge2": {"Vzz_1e21_V_per_m2": null}}}, "ground_state": {"method": "r²SCAN", "program": "dft", "energy_above_hull_meV_per_atom": 29, "magnetic_order": "none"}, "notes_on_the_results": {"notes": ["In 10²¹ V/m², Vzz comes out as +0.44 (asymmetry 0.02) at Ge2. That isn't given as a value, since it changes much with the k-points.", "At Mg2, a coarser mesh of k-points changes the gradient by 9%.", "At Ba, Sn and Ge1, a coarser mesh of k-points may change the gradient by up to a quarter, or by 0.04 × 10²¹ V/m² where it is small."]}, "run_times": {"this_property": ["r²SCAN single point with electric field gradients, 2 runs (10 atoms): 15 s (726 k-points) and 25 s (1,440 k-points) on 16 vCPUs (AMD EPYC)."]}}